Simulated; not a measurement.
{"formula": "Na5CaH7", "space_group": "Cmcm", "property": "orbital make-up of the electronic states", "method": {"name": "r²SCAN, with Löwdin's projections of the states", "program": "our DFT code", "known_error": "In our tests on 61 crystals, our DFT code and VASP agreed within 0.05 eV on a centre and 1 point on a share nine times in ten, but another choice of orbitals often changes a share by 10 to 60% of itself, and typically moves a centre by 0.1 eV, or by 0.3 for an early metal's d and 0.7 for a metal's p."}, "notes": ["Our DFT code projects the states on free atoms' orbitals, made orthogonal by Löwdin's method, and our own script averages over energy, so counts and shares are approximate.", "A shell's centre is the mean energy of the middle 80% of its filled states, over all its element's atoms, and its marks are the means around their 10% and 90% points. Its count includes its share of the bonds, so a formally empty shell has one too.", "Energies are from the valence-band top, and states are counted down to −12 eV. A shell may have gaps between its marks, so its centre is a mean and needn't be a level. Weight in a distant band can pull a mark far out, and the centre too.", "The shares of the highest filled and the lowest empty state are means over any states that are degenerate with them. Those within 0.3 eV can differ, since a flatter band nearby can outweigh that state.", "The rest of the states lies in shells that aren't named, such as most elements' outer s, or in no orbital, as between the atoms. Most metals' empty p shells aren't projected on, so their neighbours' counts and shares take in part of that weight.", "The empty d shell of Ca is projected on for the shares, and not for the counts.", "The d shell of Ca is wide enough to take in part of the neighbours' states, so its weight in the filled states can be too high.", "The remaining notes are on the crystal's structure and ground state.", "The gap in r²SCAN is typically 20 to 30% too narrow, by our tests."], "structure": {"cell": {"a": 3.343, "b": 11.118, "c": 19.085}, "sites": [["Na", "4a", 0, 0, 0], ["Na", "8f", 0, 0.2753, 0.0759], ["Na", "8f", 0, 0.4569, 0.6515], ["Ca", "4c", 0, 0.8032, 0.25], ["H", "4c", 0, 0.4375, 0.25], ["H", "8f", 0, 0.0942, 0.6189], ["H", "8f", 0, 0.1975, 0.1833], ["H", "8f", 0, 0.3656, 0.5369]], "relaxed_in": "r²SCAN", "starting_structure": "a calculated one from the Alexandria database"}, "values": {"filled_shells": {"H 1s": {"electrons_per_atom": 1.6, "centre_eV": -0.9, "lower_mark_eV": -2.3, "upper_mark_eV": -0.2}}, "shares_within_0.3_eV_of_the_valence_band_top_percent": {"H 1s": 88, "Ca 3d": 9, "the rest": 3}, "shares_within_0.3_eV_of_the_conduction_band_bottom_percent": {"Ca 3d": 69, "H 1s": 2, "the rest": 29}, "shares_of_the_highest_filled_state_percent": {"H 1s": 87, "Ca 3d": 11, "the rest": 2}, "shares_of_the_lowest_empty_state_percent": {"Ca 3d": 65, "H 1s": 1, "the rest": 34}}, "ground_state": {"method": "r²SCAN", "program": "our DFT code", "energy_above_hull_meV_per_atom": 31, "magnetic_order": "none"}, "run_times": {"this_property": ["Our DFT code, r²SCAN single point with density of states, 2 runs (26 atoms, 192 k-points, 867-point k-mesh for the density of states): 51 to 61 s each on 16 vCPUs (Intel Xeon).", "Of these, the runs added for the analysis of the shells (methods run: r²SCAN) used 14 vCPU-minutes.", "Of these, the runs added for the analysis of the band edges (methods run: r²SCAN) used 16 vCPU-minutes.", "A calculation may also rest on runs that weren't added for it."]}}